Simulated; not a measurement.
{"formula": "Cu6MgO8", "space_group": "Fm-3m", "property": "electron–phonon coupling and superconductivity", "method": {"name": "An attempt at harmonic phonons and their coupling to the electrons by linear response in r²SCAN, without spin–orbit coupling, and then at the isotropic Eliashberg equations, with an assumed μ* of 0.13, the conventional value (arXiv:cond-mat/9604124), which we take at the phonons' root mean square energy", "program": "dft", "known_error": "In our tests on 39 superconductors it gave 0.3 to 5.5 times the measured transition temperature, and typically 1.3 times, on 20 its λ was typically 1.5 times the value inferred from experiment, and a few metals that hardly superconduct, or don't, got transitions of up to 12 K."}, "notes": ["The remaining notes are on the crystal's structure and ground state.", "Without a U, r²SCAN can turn an insulating oxide or halide with moments into a metal.", "r²SCAN can give a metal moments that are too large, or that the real one lacks, and can choose the wrong order."], "caution": "Some of these results are doubtful; see the notes after them.", "values": {"electron_phonon_coupling_lambda": null, "superconducting_temperature_K": null}, "structure": {"cell": {"a": 9}, "sites": [["Cu", "24d", 0, 0.25, 0.25], ["Mg", "4a", 0, 0, 0], ["O", "32f", 0.1411, 0.1411, 0.1411]], "relaxed_in": "r²SCAN", "starting_structure": "a calculated one, made by putting other elements into a structure from the Materials Project or the Crystallography Open Database and relaxing it with the learned potential PET-OMat"}, "ground_state": {"method": "r²SCAN", "program": "dft", "energy_above_hull_meV_per_atom": 16, "magnetic_order": "ferrimagnetic", "kind_of_order_is_decided_in_this_method": false}, "notes_on_the_results": {"notes": ["No value is given. The ground state has moments, which a run in PBEsol didn't keep, and this calculation is of the crystal without them.", "The run for the linear response has 2.5 times as many states at the Fermi level as the ground state's, so its coupling could be that of another state. Relaxed again, its volume is 0.3% smaller. The run's numbers follow all the same. They may be far off.", "The DFT code relaxed the crystal again in r²SCAN, where its volume is 0.3% smaller. Linear response gave its harmonic phonons and their coupling to the electrons, on a mesh that stands for a supercell 13 Å wide. The electrons' smearing of 0.4 eV, with which the phonons were calculated, can hide a weak charge-density wave. For the sums over the Fermi surface, the phonons and their coupling were interpolated onto a much denser mesh.", "Coupling: λ = 0.28, with 0.42 states per eV per atom at r²SCAN's Fermi level. The phonons that couple have a logarithmic mean of 33.1 meV and a root mean square of 45.7 meV, so λ⟨ω²⟩ = 582 meV². That product goes inversely as the mass of the atoms that move, so it weighs light atoms most, and compares the strength of scattering only between crystals of like masses. The highest phonon is 76.3 meV.", "Phonons under 36.7 meV give half of λ. By wavevector, the 46% of the zone that couples most strongly gives half. The three lowest of the 45 branches give 12%. By the atoms that move, Cu gives 0.12, Mg gives 0.01 and O gives 0.14.", "Transition: the isotropic Eliashberg equations give none down to 0.1 K with an assumed repulsion of μ* = 0.13, or even 0.10.", "The coupling makes the electrons 1 + λ = 1.28 times as heavy, and with that their heat capacity over the temperature is γ = 18.90 mJ/(mol K²) per formula unit. The bands alone give a plasma energy of E = 2.3 eV and a Fermi speed of v = 0.24 × 10⁶ m/s, in the mean over directions. With no isotropic transition, no gap, penetration depth or coherence length is given.", "With an eighth of the points on the mesh for the Fermi surface, λ comes out 2% lower. The full mesh's density of states is within 3% of the converged one. The phonons' own mesh wasn't refined.", "The remaining notes are on the crystal's structure and ground state.", "The magnetic order is undecided, since the lowest states are too close to rank with confidence.", "In its magnetic order, a distortion strains the crystal by up to 0.7% and shifts atoms by up to 0.03 Å, which is averaged out in the structure that is given."]}, "run_times": {"this_property": ["r²SCAN single point, 2 runs (15 atoms): 6 s (4×4×4 k-mesh) and 8 s (8×8×8 k-mesh) on 4 vCPUs (AMD EPYC).", "r²SCAN relaxation (15 atoms, 6×6×6 k-mesh, 5 steps): 13 s on 4 vCPUs (AMD EPYC).", "r²SCAN DFPT electron–phonon coupling with its ground state, Boltzmann resistivity and Eliashberg equations (15 atoms, 6×6×6 k-mesh, 2×2×2 q-mesh, 14×14×14 fine k- and q-mesh): 11 min on 60 vCPUs (Intel Xeon).", "Together these used 11 vCPU-hours."]}}